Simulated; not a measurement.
{"formula": "NbN", "space_group": "P-6m2", "property": "dilute substitutional solute", "of": {"solute": "Co"}, "method": {"name": "r²SCAN supercell, relaxed in a fixed cell and corrected for its strain", "program": "dft", "known_error": "In pure non-magnetic metals, plain r²SCAN missed 22 measured heats of solution by 0.13 eV on average and up to 0.5, 32 changes of volume by 0.6 Å³ and up to 3.8, with transition metals' the worst, and 18 bindings with a vacancy by 0.07 eV and up to 0.2, and all three heats at saturation were 0.3 to 0.7 eV too high; no compound was checked."}, "notes": ["One atom of Co took the place of one of Nb or N in a supercell of 64 atoms that repeats every 9.7 Å, and the atoms were relaxed in the fixed cell. Each of two unlike sites was calculated.", "No site between the atoms was calculated. Each relaxation kept its starting symmetry, so a lower form with less would have been missed. Zero-point motion and the entropy of vibrations are left out.", "The remaining notes are on the crystal's structure and ground state.", "A real form can lie above another if it is made at high pressure or temperature. DFT can also misrank two forms, as r²SCAN puts rutile above anatase, and hcp Co above bcc."], "values": {"replaces": "Nb", "heat_of_solution_from_its_element_eV": 2.0, "chemical_potential_of_the_replaced_atom_for_that_heat_from_its_element_eV": -1.63, "heat_of_solution_at_saturation_eV": 2.0, "change_of_volume_Å3_per_solute_atom": -3.1, "solute_moment_μB": 1.6}, "structure": {"cell": {"a": 2.953, "c": 2.877}, "sites": [["Nb", "1a", 0, 0, 0], ["N", "1d", "1/3", "2/3", 0.5]], "relaxed_in": "r²SCAN", "starting_structure": "a calculated one from the Materials Project"}, "ground_state": {"method": "r²SCAN", "program": "dft", "energy_above_hull_meV_per_atom": 6, "magnetic_order": "none"}, "notes_on_the_results": {"notes": ["Its heat of solution on Nb is 2.00 eV, counted from ferromagnetic fcc Co (space group Fm-3m, lower in r²SCAN than its usual form). That is for the growth of the host that favours the solute most, with a chemical potential, counted from the element at 0 K, of −1.63 eV for Nb, in equilibrium with N₂ gas at 1000 K and 1 bar. It would be 5.73 eV on N, in the growth that favours each. So those differences aren't site preferences. In a growth in which the host is poorest in Nb, the Co prefers the site of Nb to that of N by 4.87 eV. In a growth in which the host is poorest in N, the Co prefers the site of Nb to that of N by 2.59 eV. None of the compounds of Co that were calculated would form first in that growth, so the heat at saturation is the same. The higher that is, the less dissolves. r²SCAN puts the magnetic metal Co too low in energy beside many of its compounds, so a heat that is counted from it may be some tenths of an eV too high, above all where the solute loses its moment.", "Relaxing moves the nearest atoms: 6 N by 0.07 Å outwards on average. By the cell's stress and the host's bulk modulus, each atom of Co would shrink the crystal by 3.1 Å³, or 28% of a mean atom's volume. The Co has a moment of 1.63 μB. A real solute's may fluctuate or be screened, which this calculation can't show, and its size and heat depend on it. The cell has a net moment of 1.34 μB, along the solute's.", "The remaining notes are on the crystal's structure and ground state.", "The crystal lies 6 meV per atom above another structure of this formula, one built by analogy with a form of TaN, in space group P-62m."]}, "run_times": {"this_property": ["Choice of a supercell: 4 s on 16 vCPUs (AMD EPYC).", "r²SCAN single point, 3 runs (2 atoms, 6,912 k-points): 8 to 14 s each on 4 vCPUs (AMD EPYC), summing to 32 s.", "r²SCAN single point, 4 runs (64 atoms): from 72 s (3×3×3 k-mesh, spin-polarised) to 5.6 min (6×6×6 k-mesh, spin-polarised) on 16 vCPUs (AMD EPYC), summing to 10 min.", "r²SCAN relaxation in a fixed cell, 7 runs (64 atoms, 3×3×3 k-mesh): from 51 s (4 steps) to 2.2 min (spin-polarised, 5 steps) on 16 vCPUs (AMD EPYC), summing to 10 min.", "Together these used 5.5 vCPU-hours.", "Its runs, timed or not, include those on the perfect crystal, but not any shared ones behind its elements' energies and its competing phases."]}}